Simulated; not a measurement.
{"series": "Br replaced by F, on Si(100)-(2×1), with one Br on each dimer atom", "what_changes": "the coverage", "about": "These values are gathered from the members' own records, and the series may have further members that aren't given here. A pair of members is compared in the methods that have both. The methods disagree on it if two put it in opposite orders, each by more than any stated margin, and it's otherwise too close to tell if one is within that margin. Signs are counted likewise. A percentage is null where the mean size is within the margin. Agreement between methods doesn't show that they're right.", "quantities": [{"quantity": "the mean energy of Br(surface) + HF(g) → F(surface) + HBr(g), in eV", "methods_and_checks": ["r²SCAN+rVV10, on the lowest structures that a search on learned potentials and DFT's relaxations found. A mean or a change counts from the starting surface. RPBE, rev-vdW-DF2 and HSE06 are single points on the r²SCAN+rVV10 structures and lattice, and of those only rev-vdW-DF2 has dispersion. The cell keeps the untreated lattice, so a modified layer can be strained. Energies have no zero-point, thermal or spin–orbit terms, and none is a barrier. Against measurements, r²SCAN+rVV10 overbound atoms on metals by a mean 12% of their bonds (28% for halogens), where RPBE erred by 5%, and its shifts of levels were off by 38%. Both missed our marks. No binding energy was checked on a semiconductor."], "members": [{"member": "0.8 per nm², or 1/8 for each (1×1) cell of the unreconstructed face", "note": "The added atoms lie on the surface, and break none of its back bonds.", "r²SCAN+rVV10": -0.17, "RPBE": -0.38, "rev-vdW-DF2": -0.14, "HSE06": -0.23}, {"member": "1.7 per nm², or 1/4 for each (1×1) cell of the unreconstructed face", "note": "The added atoms lie on the surface, and break none of its back bonds.", "r²SCAN+rVV10": -0.17, "RPBE": -0.38, "rev-vdW-DF2": -0.14, "HSE06": -0.23}, {"member": "3.4 per nm², or 1/2 for each (1×1) cell of the unreconstructed face", "note": "The added atoms lie on the surface, and break none of its back bonds.", "r²SCAN+rVV10": -0.15, "RPBE": -0.33, "rev-vdW-DF2": -0.12, "HSE06": -0.21}, {"member": "5.1 per nm², or 3/4 for each (1×1) cell of the unreconstructed face", "note": "The added atoms lie on the surface, and break none of its back bonds.", "r²SCAN+rVV10": -0.13, "RPBE": -0.28, "rev-vdW-DF2": -0.1, "HSE06": -0.18}, {"member": "6.8 per nm², or 1 for each (1×1) cell of the unreconstructed face", "note": "The added atoms lie on the surface, and break none of its back bonds.", "r²SCAN+rVV10": -0.12, "RPBE": -0.24, "rev-vdW-DF2": -0.09, "HSE06": -0.16}], "agreement": {"margin": 0.03, "all methods": {"on_each_member's_sign": {"agree": 5, "disagree": 0}, "on_each_pair's_order": {"agree": 4, "disagree": 0, "too_close_to_tell": 6}}, "RPBE against r²SCAN+rVV10": {"on_each_member's_sign": {"agree": 5, "disagree": 0}, "on_each_pair's_order": {"agree": 4, "disagree": 0, "too_close_to_tell": 6}, "mean_difference": -0.174, "mean_absolute_difference_as_percent_of_the_mean_size": 117.6, "mean_absolute_difference_in_changes_between_members_as_percent_of_their_mean_size": null}, "rev-vdW-DF2 against r²SCAN+rVV10": {"on_each_member's_sign": {"agree": 5, "disagree": 0}, "on_each_pair's_order": {"agree": 4, "disagree": 0, "too_close_to_tell": 6}, "mean_difference": 0.03, "mean_absolute_difference_as_percent_of_the_mean_size": 20.3, "mean_absolute_difference_in_changes_between_members_as_percent_of_their_mean_size": null}, "HSE06 against r²SCAN+rVV10": {"on_each_member's_sign": {"agree": 5, "disagree": 0}, "on_each_pair's_order": {"agree": 4, "disagree": 0, "too_close_to_tell": 6}, "mean_difference": -0.054, "mean_absolute_difference_as_percent_of_the_mean_size": 36.5, "mean_absolute_difference_in_changes_between_members_as_percent_of_their_mean_size": null}}}, {"quantity": "the rise of the vacuum level over the slab's inside, in eV", "methods_and_checks": ["r²SCAN+rVV10, on the lowest structures that a search on learned potentials and DFT's relaxations found. A mean or a change counts from the starting surface. RPBE, rev-vdW-DF2 and HSE06 are single points on the r²SCAN+rVV10 structures and lattice, and of those only rev-vdW-DF2 has dispersion. The cell keeps the untreated lattice, so a modified layer can be strained. Energies have no zero-point, thermal or spin–orbit terms, and none is a barrier. Against measurements, r²SCAN+rVV10 overbound atoms on metals by a mean 12% of their bonds (28% for halogens), where RPBE erred by 5%, and its shifts of levels were off by 38%. Both missed our marks. No binding energy was checked on a semiconductor."], "members": [{"member": "0.8 per nm², or 1/8 for each (1×1) cell of the unreconstructed face", "r²SCAN+rVV10": 0.07, "RPBE": 0.08, "rev-vdW-DF2": 0.07, "HSE06": 0.07}, {"member": "1.7 per nm², or 1/4 for each (1×1) cell of the unreconstructed face", "r²SCAN+rVV10": 0.14, "RPBE": 0.15, "rev-vdW-DF2": 0.15, "HSE06": 0.16}, {"member": "3.4 per nm², or 1/2 for each (1×1) cell of the unreconstructed face", "r²SCAN+rVV10": 0.3, "RPBE": 0.33, "rev-vdW-DF2": 0.31, "HSE06": 0.33}, {"member": "5.1 per nm², or 3/4 for each (1×1) cell of the unreconstructed face", "r²SCAN+rVV10": 0.5, "RPBE": 0.53, "rev-vdW-DF2": 0.52, "HSE06": 0.54}, {"member": "6.8 per nm², or 1 for each (1×1) cell of the unreconstructed face", "r²SCAN+rVV10": 0.76, "RPBE": 0.78, "rev-vdW-DF2": 0.8, "HSE06": 0.82}], "agreement": {"margin": 0.03, "all methods": {"on_each_member's_sign": {"agree": 5, "disagree": 0}, "on_each_pair's_order": {"agree": 10, "disagree": 0}}, "RPBE against r²SCAN+rVV10": {"on_each_member's_sign": {"agree": 5, "disagree": 0}, "on_each_pair's_order": {"agree": 10, "disagree": 0}, "mean_difference": 0.02, "mean_absolute_difference_as_percent_of_the_mean_size": 5.6, "mean_absolute_difference_in_changes_between_members_as_percent_of_their_mean_size": 3.4}, "rev-vdW-DF2 against r²SCAN+rVV10": {"on_each_member's_sign": {"agree": 5, "disagree": 0}, "on_each_pair's_order": {"agree": 10, "disagree": 0}, "mean_difference": 0.016, "mean_absolute_difference_as_percent_of_the_mean_size": 4.5, "mean_absolute_difference_in_changes_between_members_as_percent_of_their_mean_size": 5.2}, "HSE06 against r²SCAN+rVV10": {"on_each_member's_sign": {"agree": 5, "disagree": 0}, "on_each_pair's_order": {"agree": 10, "disagree": 0}, "mean_difference": 0.03, "mean_absolute_difference_as_percent_of_the_mean_size": 8.5, "mean_absolute_difference_in_changes_between_members_as_percent_of_their_mean_size": 8.0}}}, {"quantity": "the energy to take off SiF(g), in eV", "methods_and_checks": ["r²SCAN+rVV10. Each value is one local removal from the lowest structure that a search found, with ligands from within 5 Å. What stays behind was only relaxed, so a value is an upper bound, and can jump by several eV between members with the atom that was within reach and how well its hole heals. All the methods share those structures, so their agreement doesn't make such a jump a trend in etching. None has been checked against a measurement. RPBE, rev-vdW-DF2 and HSE06 are single points on the r²SCAN+rVV10 structures and lattice, and of those only rev-vdW-DF2 has dispersion. The cell keeps the untreated lattice, so a modified layer can be strained. Energies have no zero-point, thermal or spin–orbit terms, and none is a barrier."], "members": [{"member": "0.8 per nm², or 1/8 for each (1×1) cell of the unreconstructed face", "note": "Bonds cut: 3 Si–Si. It had 1 of its 1 ligand already.", "r²SCAN+rVV10": 6.19, "RPBE": 5.11, "rev-vdW-DF2": 5.64, "HSE06": 6.01}, {"member": "1.7 per nm², or 1/4 for each (1×1) cell of the unreconstructed face", "note": "Bonds cut: 3 Si–Si. It had 1 of its 1 ligand already.", "r²SCAN+rVV10": 6.16, "RPBE": 5.08, "rev-vdW-DF2": 5.65, "HSE06": 5.9}, {"member": "3.4 per nm², or 1/2 for each (1×1) cell of the unreconstructed face", "note": "Bonds cut: 3 Si–Si. It had 1 of its 1 ligand already.", "r²SCAN+rVV10": 6.12, "RPBE": 5.14, "rev-vdW-DF2": 5.59, "HSE06": 5.99}, {"member": "5.1 per nm², or 3/4 for each (1×1) cell of the unreconstructed face", "note": "Bonds cut: 3 Si–Si. It had 1 of its 1 ligand already.", "r²SCAN+rVV10": 6.06, "RPBE": 5.11, "rev-vdW-DF2": 5.53, "HSE06": 5.95}, {"member": "6.8 per nm², or 1 for each (1×1) cell of the unreconstructed face", "note": "Bonds cut: 3 Si–Si. It had 1 of its 1 ligand already.", "r²SCAN+rVV10": 6.08, "RPBE": 5.12, "rev-vdW-DF2": 5.54, "HSE06": 5.99}], "agreement": {"margin": 0.03, "all methods": {"on_each_member's_sign": {"agree": 5, "disagree": 0}, "on_each_pair's_order": {"agree": 0, "disagree": 3, "too_close_to_tell": 7}}, "RPBE against r²SCAN+rVV10": {"on_each_member's_sign": {"agree": 5, "disagree": 0}, "on_each_pair's_order": {"agree": 0, "disagree": 2, "too_close_to_tell": 8}, "mean_difference": -1.01, "mean_absolute_difference_as_percent_of_the_mean_size": 16.5, "mean_absolute_difference_in_changes_between_members_as_percent_of_their_mean_size": 111.8}, "rev-vdW-DF2 against r²SCAN+rVV10": {"on_each_member's_sign": {"agree": 5, "disagree": 0}, "on_each_pair's_order": {"agree": 8, "disagree": 0, "too_close_to_tell": 2}, "mean_difference": -0.532, "mean_absolute_difference_as_percent_of_the_mean_size": 8.7, "mean_absolute_difference_in_changes_between_members_as_percent_of_their_mean_size": 26.5}, "HSE06 against r²SCAN+rVV10": {"on_each_member's_sign": {"agree": 5, "disagree": 0}, "on_each_pair's_order": {"agree": 2, "disagree": 3, "too_close_to_tell": 5}, "mean_difference": -0.154, "mean_absolute_difference_as_percent_of_the_mean_size": 2.5, "mean_absolute_difference_in_changes_between_members_as_percent_of_their_mean_size": 120.6}}}, {"quantity": "the mean energy of Br(surface) + HF(g) → F(surface) + HBr(g), with the RPA, in eV", "methods_and_checks": ["r²SCAN+rVV10, as for the other mean energy. The RPA is exact exchange and the random-phase approximation's correlation on PBEsol's orbitals, in the DFT code, as single points without spin on the r²SCAN+rVV10 structures, and rSE adds renormalised single excitations. The slabs have one shifted k-point, or 2×2 where that needed a large correction, and 10 Å or more of vacuum, and the response a cutoff of 200 eV, with the DFT code's own corrections for the mesh and that cutoff. A 2×2 mesh moved three such energies by at most 2%, and six with large corrections by 1 to 22% (about 0.02 eV at most). 400 eV moved three on Si(100) by about 1%. These values haven't been checked against measurements."], "members": [{"member": "0.8 per nm², or 1/8 for each (1×1) cell of the unreconstructed face", "r²SCAN+rVV10": -0.17, "RPA": -0.09, "RPA+rSE": -0.21}, {"member": "1.7 per nm², or 1/4 for each (1×1) cell of the unreconstructed face", "r²SCAN+rVV10": -0.17, "RPA": -0.09, "RPA+rSE": -0.21}, {"member": "3.4 per nm², or 1/2 for each (1×1) cell of the unreconstructed face", "r²SCAN+rVV10": -0.15, "RPA": -0.09, "RPA+rSE": -0.2}, {"member": "5.1 per nm², or 3/4 for each (1×1) cell of the unreconstructed face", "r²SCAN+rVV10": -0.13, "RPA": -0.08, "RPA+rSE": -0.19}, {"member": "6.8 per nm², or 1 for each (1×1) cell of the unreconstructed face", "r²SCAN+rVV10": -0.12, "RPA": -0.07, "RPA+rSE": -0.19}], "agreement": {"margin": 0.03, "all methods": {"on_each_member's_sign": {"agree": 5, "disagree": 0}, "on_each_pair's_order": {"agree": 0, "disagree": 0, "too_close_to_tell": 10}}, "RPA against r²SCAN+rVV10": {"on_each_member's_sign": {"agree": 5, "disagree": 0}, "on_each_pair's_order": {"agree": 0, "disagree": 0, "too_close_to_tell": 10}, "mean_difference": 0.064, "mean_absolute_difference_as_percent_of_the_mean_size": 43.2, "mean_absolute_difference_in_changes_between_members_as_percent_of_their_mean_size": null}, "RPA+rSE against r²SCAN+rVV10": {"on_each_member's_sign": {"agree": 5, "disagree": 0}, "on_each_pair's_order": {"agree": 0, "disagree": 0, "too_close_to_tell": 10}, "mean_difference": -0.052, "mean_absolute_difference_as_percent_of_the_mean_size": 35.1, "mean_absolute_difference_in_changes_between_members_as_percent_of_their_mean_size": null}}}, {"quantity": "the energy to take off SiF₂(g), in eV", "methods_and_checks": ["r²SCAN+rVV10. Each value is one local removal from the lowest structure that a search found, with ligands from within 5 Å. What stays behind was only relaxed, so a value is an upper bound, and can jump by several eV between members with the atom that was within reach and how well its hole heals. All the methods share those structures, so their agreement doesn't make such a jump a trend in etching. None has been checked against a measurement. RPBE, rev-vdW-DF2 and HSE06 are single points on the r²SCAN+rVV10 structures and lattice, and of those only rev-vdW-DF2 has dispersion. The cell keeps the untreated lattice, so a modified layer can be strained. Energies have no zero-point, thermal or spin–orbit terms, and none is a barrier."], "members": [{"member": "1.7 per nm², or 1/4 for each (1×1) cell of the unreconstructed face", "note": "Bonds cut: 3 Si–Si, 1 Si–Br and 2 Si–F. It had none of its 2 ligands, and took 2 from other atoms.", "r²SCAN+rVV10": 4.92, "RPBE": 3.88, "rev-vdW-DF2": 4.11, "HSE06": 4.63}, {"member": "3.4 per nm², or 1/2 for each (1×1) cell of the unreconstructed face", "note": "Bonds cut: 3 Si–Si, 1 Si–Br and 2 Si–F. It had none of its 2 ligands, and took 2 from other atoms.", "r²SCAN+rVV10": 4.96, "RPBE": 3.98, "rev-vdW-DF2": 4.15, "HSE06": 4.7}, {"member": "5.1 per nm², or 3/4 for each (1×1) cell of the unreconstructed face", "note": "Bonds cut: 3 Si–Si, 1 Si–Br and 2 Si–F. It had none of its 2 ligands, and took 2 from other atoms.", "r²SCAN+rVV10": 4.92, "RPBE": 3.97, "rev-vdW-DF2": 4.13, "HSE06": 4.7}, {"member": "6.8 per nm², or 1 for each (1×1) cell of the unreconstructed face", "note": "Bonds cut: 3 Si–Si and 1 Si–F. It had 1 of its 2 ligands, and took 1 from other atoms.", "r²SCAN+rVV10": 4.92, "RPBE": 3.71, "rev-vdW-DF2": 4.12, "HSE06": 4.66}], "agreement": {"margin": 0.03, "all methods": {"on_each_member's_sign": {"agree": 4, "disagree": 0}, "on_each_pair's_order": {"agree": 1, "disagree": 0, "too_close_to_tell": 5}}, "RPBE against r²SCAN+rVV10": {"on_each_member's_sign": {"agree": 4, "disagree": 0}, "on_each_pair's_order": {"agree": 2, "disagree": 0, "too_close_to_tell": 4}, "mean_difference": -1.04, "mean_absolute_difference_as_percent_of_the_mean_size": 21.2, "mean_absolute_difference_in_changes_between_members_as_percent_of_their_mean_size": null}, "rev-vdW-DF2 against r²SCAN+rVV10": {"on_each_member's_sign": {"agree": 4, "disagree": 0}, "on_each_pair's_order": {"agree": 1, "disagree": 0, "too_close_to_tell": 5}, "mean_difference": -0.802, "mean_absolute_difference_as_percent_of_the_mean_size": 16.3, "mean_absolute_difference_in_changes_between_members_as_percent_of_their_mean_size": null}, "HSE06 against r²SCAN+rVV10": {"on_each_member's_sign": {"agree": 4, "disagree": 0}, "on_each_pair's_order": {"agree": 2, "disagree": 0, "too_close_to_tell": 4}, "mean_difference": -0.257, "mean_absolute_difference_as_percent_of_the_mean_size": 5.2, "mean_absolute_difference_in_changes_between_members_as_percent_of_their_mean_size": null}}}, {"quantity": "the energy to take off SiF₄(g), in eV", "methods_and_checks": ["r²SCAN+rVV10. Each value is one local removal from the lowest structure that a search found, with ligands from within 5 Å. What stays behind was only relaxed, so a value is an upper bound, and can jump by several eV between members with the atom that was within reach and how well its hole heals. All the methods share those structures, so their agreement doesn't make such a jump a trend in etching. None has been checked against a measurement. RPBE, rev-vdW-DF2 and HSE06 are single points on the r²SCAN+rVV10 structures and lattice, and of those only rev-vdW-DF2 has dispersion. The cell keeps the untreated lattice, so a modified layer can be strained. Energies have no zero-point, thermal or spin–orbit terms, and none is a barrier."], "members": [{"member": "3.4 per nm², or 1/2 for each (1×1) cell of the unreconstructed face", "note": "Bonds cut: 3 Si–Si, 1 Si–Br and 4 Si–F. It had none of its 4 ligands, and took 4 from other atoms. With the rest in its lowest known form it would be 4.38 eV in r²SCAN+rVV10.", "r²SCAN+rVV10": 4.53, "RPBE": 3.91, "rev-vdW-DF2": 4.18, "HSE06": 4.42}, {"member": "5.1 per nm², or 3/4 for each (1×1) cell of the unreconstructed face", "note": "Bonds cut: 3 Si–Si and 3 Si–F. It had 1 of its 4 ligands, and took 3 from other atoms.", "r²SCAN+rVV10": 4.53, "RPBE": 3.77, "rev-vdW-DF2": 4.22, "HSE06": 4.44}, {"member": "6.8 per nm², or 1 for each (1×1) cell of the unreconstructed face", "note": "Bonds cut: 3 Si–Si and 3 Si–F. It had 1 of its 4 ligands, and took 3 from other atoms.", "r²SCAN+rVV10": 4.25, "RPBE": 3.32, "rev-vdW-DF2": 3.76, "HSE06": 4.15}], "agreement": {"margin": 0.03, "all methods": {"on_each_member's_sign": {"agree": 3, "disagree": 0}, "on_each_pair's_order": {"agree": 2, "disagree": 1}}, "RPBE against r²SCAN+rVV10": {"on_each_member's_sign": {"agree": 3, "disagree": 0}, "on_each_pair's_order": {"agree": 2, "disagree": 0, "too_close_to_tell": 1}, "mean_difference": -0.77, "mean_absolute_difference_as_percent_of_the_mean_size": 17.4, "mean_absolute_difference_in_changes_between_members_as_percent_of_their_mean_size": 110.7}, "rev-vdW-DF2 against r²SCAN+rVV10": {"on_each_member's_sign": {"agree": 3, "disagree": 0}, "on_each_pair's_order": {"agree": 2, "disagree": 0, "too_close_to_tell": 1}, "mean_difference": -0.383, "mean_absolute_difference_as_percent_of_the_mean_size": 8.6, "mean_absolute_difference_in_changes_between_members_as_percent_of_their_mean_size": 64.3}, "HSE06 against r²SCAN+rVV10": {"on_each_member's_sign": {"agree": 3, "disagree": 0}, "on_each_pair's_order": {"agree": 2, "disagree": 0, "too_close_to_tell": 1}, "mean_difference": -0.1, "mean_absolute_difference_as_percent_of_the_mean_size": 2.3, "mean_absolute_difference_in_changes_between_members_as_percent_of_their_mean_size": 7.1}}}]}